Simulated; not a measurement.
{"material": "amorphous SiO₂/largely crystalline HfO₂ with an oxide layer of 75% V and 25% Sc", "family": "dipole layers between amorphous silica and largely crystalline hafnia", "design": {"dopant": "V", "codopant": "Sc", "share": 25}, "added_cations_1e14_per_cm2": {"Sc": 1.81, "V": 5.44}, "method": "Learned potentials made this structure. NEP89 quenched the two films, and PET-MAD relaxed them, and then, with every mass set to 25 u, melted the middle of the stack at 5000 K, held it at 3200 K for 4.5 ps, cooled it to 1400 K in 9 ps and then to 100 K, and relaxed it. r²SCAN at 500 eV (PAW, Γ point, dipole correction) then relaxed it for up to 12 steps, towards 0.12 eV/Å. Atoms tagged 0 stayed where the potentials put them, and those tagged 2 moved as one body. The undoped stacks' and crystalline oxides' values were calculated beforehand in the DFT code, with the same PAW files. A threshold shift is the vacuum step of a blank, which is the same stack with a layer of HfO₂, less this stack's.", "check_against_measurements": "This method missed its check: for six elements, differences between mean shifts were 0.32 V off, where 0.25 was allowed and predicting no change gives 0.44. That supports a large change's direction, and not its size. The other quantities are unchecked. Measured with Sc alone, in other stacks: −0.05 V for a whole film of its oxide, with fixed charge taken out (Adachi et al., ECS Transactions 11(4), 157, 2007). No measured shift was compared for V.", "limits": "There is no silicon channel, gate metal or fixed charge, and the layer was put at the interface by hand. The potentials have no explicit long-range electrostatics. PET-MAD's energies favour large dipoles more than r²SCAN's do, so it probably exaggerates differences between layers. The slab's free faces can set its gap. The melt's height is fixed by an assumed volume for each oxide, which the added thickness mostly repeats.", "note": "This is one small glass. Its step scatters from glass to glass by 0.6 to 1.2 V, depending on the layer, so only the mean of many is a prediction. A state's shares are as the DFT code divides it among the atoms, and another division would give other shares.", "zero_of_the_shifts": "The blank only adds HfO₂ to HfO₂, which should shift nothing, yet its vacuum step lies 0.26 ± 0.05 V from that of the stack with no layer, for an unknown cause. So the zero of these shifts is unsure by about that much, and those from the blank were mostly more negative than the measured ones. This layer's mean shift is negative from the blank and positive from the stack with no layer, so the calculation doesn't show which way it moves a threshold.", "threshold_shift_of_all_cells_V": {"mean": -0.127, "standard_error": 0.072, "cells": 121, "mean_from_the_stack_with_no_layer": 0.141}, "r2SCAN": {"vacuum_step_hafnia_less_silica_eV": -1.649, "slab_gap_eV": 1.76, "highest_filled_state_shares": {"Si": 0.0, "O": 0.94, "Hf": 0.05, "Sc": 0.0, "V": 0.0}, "lowest_empty_state_shares": {"Si": 0.0, "O": 0.26, "Hf": 0.02, "Sc": 0.0, "V": 0.72}, "threshold_shift_V": 0.043, "largest_force_left_eV_per_angstrom": 0.101, "dopants": {"Sc": {"effective_coordination_number": 4.12, "oxygen_bond_angstrom": 1.997, "share_of_its_oxygens_on_Si": 0.5, "share_of_its_oxygens_on_Hf": 0.12}, "V": {"effective_coordination_number": 3.83, "oxygen_bond_angstrom": 1.73, "share_of_its_oxygens_on_Si": 0.14, "share_of_its_oxygens_on_Hf": 0.5}}, "Si_O_Si_bridges": 43, "oxygens_on_one_Si": 10, "O_O_bonds": 0}, "structure_from_the_learned_potentials": {"cell_angstrom": [10.5, 10.5, 30.0], "elements": "Si Si O O Si O O Si O Si Si Si O O O O Si Si O O O O Si O O O O O Si O Si O O O O O Si O Si O Si O O O O O O O O O Si O Si Si Si Si O Si O O O O O Si Si O O O O O O Si O Hf O Hf O O O O O O O O O Hf O Hf Hf O O O O O O Hf Hf O Hf Hf O O O O O O Hf Hf O Hf Hf Hf O O Hf O Hf O O Hf O Hf O O Hf Hf O Hf O O O O O O Hf O O O O Hf O Hf O O Sc O V O O V O O O O O O V O O O O V O O O V O Sc O V", "tags": "01100001000110100010110101011010010101101011100000010111000111101101010122212111112121121221121211112112222111212221222222221211222111221122111111111111111111111111111111", "positions_angstrom": [[4.136, 7.156, 6.453], [6.358, 10.075, 12.978], [7.787, 2.959, 11.243], [8.192, 3.64, 8.771], [0.783, 10.255, 6.105], [3.46, 0.611, 9.137], [5.888, 6.121, 8.672], [3.314, 5.346, 12.632], [10.328, 5.417, 8.05], [1.398, 2.364, 6.598], [1.23, 7.497, 6.024], [4.337, 7.969, 12.045], [10.214, 8.939, 14.148], [1.045, 3.868, 6.174], [2.61, 2.814, 10.06], [9.166, 0.664, 8.97], [3.33, 0.616, 7.53], [4.938, 7.411, 9.068], [7.818, 9.516, 13.417], [4.761, 0.127, 6.99], [5.128, 2.75, 15.352], [5.332, 10.431, 14.228], [5.347, 4.935, 7.649], [3.15, 1.011, 11.859], [4.253, 4.158, 8.559], [1.333, 0.411, 17.652], [7.31, 9.97, 7.206], [0.742, 6.505, 10.362], [8.899, 8.304, 13.426], [4.71, 5.647, 6.334], [8.777, 3.756, 10.272], [0.608, 2.029, 7.979], [0.932, 1.259, 5.469], [1.046, 0.704, 10.225], [3.703, 7.352, 8.012], [3.645, 4.86, 11.142], [5.804, 9.42, 7.274], [5.235, 2.823, 10.617], [5.286, 3.959, 14.359], [8.168, 1.87, 6.824], [10.461, 1.562, 9.384], [9.794, 10.191, 6.701], [6.173, 4.251, 17.442], [6.433, 0.958, 12.141], [3.11, 8.84, 12.578], [0.265, 6.257, 5.581], [1.03, 7.616, 7.653], [5.348, 8.243, 6.206], [2.071, 10.156, 7.123], [5.714, 8.797, 8.778], [7.937, 3.423, 7.198], [10.136, 2.885, 10.262], [8.584, 0.428, 7.448], [2.587, 1.22, 10.375], [3.958, 3.683, 10.078], [9.623, 6.729, 10.799], [6.418, 3.913, 7.021], [10.377, 4.962, 6.488], [2.784, 7.264, 5.596], [4.291, 7.469, 10.519], [7.853, 1.539, 15.844], [8.944, 5.256, 10.908], [3.736, 4.261, 13.835], [0.256, 6.779, 8.818], [6.344, 2.542, 11.763], [5.707, 8.836, 12.173], [2.973, 2.084, 6.9], [9.32, 7.424, 9.339], [0.846, 8.879, 5.254], [10.104, 3.165, 17.057], [8.918, 4.305, 6.243], [6.326, 5.606, 16.602], [3.512, 0.313, 24.682], [10.132, 7.31, 23.219], [5.998, 2.061, 22.919], [8.694, 5.788, 20.508], [5.996, 5.56, 22.926], [6.797, 5.409, 20.093], [10.485, 1.951, 19.406], [9.662, 3.827, 20.992], [7.703, 7.71, 19.725], [0.305, 9.07, 19.338], [0.747, 9.059, 22.926], [0.037, 5.629, 15.509], [0.744, 5.561, 22.932], [8.947, 9.069, 20.521], [1.942, 3.842, 20.771], [2.219, 2.062, 24.311], [5.717, 3.898, 19.323], [8.761, 3.81, 24.687], [8.721, 2.066, 22.723], [6.588, 0.315, 17.634], [10.096, 0.255, 21.108], [3.474, 2.068, 22.727], [7.205, 2.474, 19.699], [10.132, 3.811, 23.216], [3.273, 2.198, 20.606], [8.972, 0.073, 18.708], [2.02, 7.013, 17.551], [8.826, 1.868, 20.63], [5.997, 9.06, 22.923], [5.297, 9.156, 19.453], [4.293, 6.6, 12.917], [3.473, 9.059, 22.73], [3.51, 3.81, 24.685], [8.719, 5.56, 22.73], [2.218, 5.559, 24.315], [3.414, 8.899, 20.522], [4.389, 5.51, 19.172], [6.0, 0.52, 19.621], [2.218, 9.059, 24.314], [0.523, 3.933, 19.231], [8.761, 0.313, 24.677], [8.759, 7.31, 24.689], [7.467, 9.059, 24.311], [9.821, 7.334, 21.15], [10.135, 0.311, 23.21], [6.319, 3.809, 24.736], [3.469, 5.56, 22.729], [7.469, 2.062, 24.307], [3.509, 7.31, 24.684], [4.885, 0.311, 23.212], [6.322, 0.312, 24.736], [1.069, 3.809, 24.742], [3.018, 5.681, 20.643], [7.467, 5.559, 24.314], [6.071, 3.52, 13.025], [5.756, 7.181, 19.257], [1.072, 0.312, 24.737], [1.069, 7.313, 24.746], [6.319, 7.311, 24.739], [2.162, 7.425, 20.945], [7.533, 0.131, 20.842], [2.193, 0.278, 20.203], [4.881, 3.81, 23.211], [8.721, 9.057, 22.728], [3.229, 8.072, 18.598], [1.677, 5.613, 18.897], [0.747, 2.062, 22.923], [4.882, 7.308, 23.213], [4.533, 0.416, 21.112], [1.728, 4.542, 14.926], [5.714, 6.919, 17.271], [9.595, 5.258, 18.892], [3.306, 10.496, 13.464], [4.684, 7.268, 21.073], [0.697, 0.196, 19.291], [9.318, 7.78, 11.958], [3.932, 0.88, 16.93], [8.323, 0.09, 17.081], [2.621, 5.812, 16.124], [4.554, 3.763, 21.111], [7.97, 5.969, 16.632], [0.189, 2.89, 14.528], [2.318, 2.758, 15.843], [4.719, 2.078, 19.195], [9.503, 2.547, 15.657], [2.361, 2.701, 18.546], [1.777, 5.431, 13.123], [9.967, 0.582, 15.998], [5.89, 5.298, 15.056], [0.484, 9.697, 15.527], [0.836, 8.399, 16.574], [8.316, 9.114, 16.486], [8.413, 6.921, 14.137], [2.518, 1.712, 17.144], [1.877, 10.38, 14.923], [5.784, 1.085, 15.914], [8.472, 4.005, 14.918], [8.875, 5.622, 15.241]]}, "structure_after_r2SCAN": {"cell_angstrom": [10.5, 10.5, 30.0], "elements": "Si Si O O Si O O Si O Si Si Si O O O O Si Si O O O O Si O O O O O Si O Si O O O O O Si O Si O Si O O O O O O O O O Si O Si Si Si Si O Si O O O O O Si Si O O O O O O Si O Hf O Hf O O O O O O O O O Hf O Hf Hf O O O O O O Hf Hf O Hf Hf O O O O O O Hf Hf O Hf Hf Hf O O Hf O Hf O O Hf O Hf O O Hf Hf O Hf O O O O O O Hf O O O O Hf O Hf O O Sc O V O O V O O O O O O V O O O O V O O O V O Sc O V", "tags": "01100001000110100010110101011010010101101011100000010111000111101101010122212111112121121221121211112112222111212221222222221211222111221122111111111111111111111111111111", "positions_angstrom": [[4.136, 7.156, 6.453], [6.359, 9.939, 12.975], [7.772, 2.894, 11.232], [8.192, 3.64, 8.771], [0.783, 10.255, 6.105], [3.46, 0.611, 9.137], [5.888, 6.121, 8.672], [3.308, 5.22, 12.66], [10.328, 5.417, 8.05], [1.398, 2.364, 6.598], [1.23, 7.497, 6.024], [4.323, 7.866, 12.052], [10.177, 8.681, 14.227], [1.045, 3.868, 6.174], [2.612, 2.792, 10.071], [9.166, 0.664, 8.97], [3.33, 0.616, 7.53], [4.938, 7.411, 9.068], [7.798, 9.362, 13.47], [4.761, 0.127, 6.99], [5.062, 2.502, 15.325], [5.313, 10.299, 14.202], [5.347, 4.935, 7.649], [3.132, 0.965, 11.87], [4.253, 4.158, 8.559], [1.279, 0.166, 17.689], [7.31, 9.97, 7.206], [0.736, 6.482, 10.359], [8.85, 8.121, 13.461], [4.71, 5.647, 6.334], [8.766, 3.711, 10.276], [0.608, 2.029, 7.979], [0.932, 1.259, 5.469], [1.045, 0.682, 10.218], [3.703, 7.352, 8.012], [3.738, 4.759, 11.188], [5.804, 9.42, 7.274], [5.24, 2.691, 10.57], [5.256, 3.732, 14.363], [8.168, 1.87, 6.824], [10.466, 1.55, 9.38], [9.794, 10.191, 6.701], [6.172, 3.95, 17.476], [6.467, 0.811, 12.11], [3.118, 8.788, 12.546], [0.265, 6.257, 5.581], [1.03, 7.616, 7.653], [5.348, 8.243, 6.206], [2.071, 10.156, 7.123], [5.714, 8.797, 8.778], [7.937, 3.423, 7.198], [10.134, 2.858, 10.275], [8.584, 0.428, 7.448], [2.583, 1.196, 10.38], [3.989, 3.62, 10.07], [9.617, 6.677, 10.79], [6.418, 3.913, 7.021], [10.377, 4.962, 6.488], [2.784, 7.264, 5.596], [4.294, 7.392, 10.52], [7.808, 1.291, 15.865], [8.935, 5.206, 10.914], [3.724, 4.119, 13.858], [0.256, 6.779, 8.818], [6.342, 2.398, 11.726], [5.719, 8.69, 12.182], [2.973, 2.084, 6.9], [9.309, 7.398, 9.343], [0.846, 8.879, 5.254], [10.005, 2.907, 17.055], [8.918, 4.305, 6.243], [6.337, 5.308, 16.643], [3.461, 0.018, 24.737], [10.081, 7.016, 23.274], [5.947, 1.766, 22.974], [8.644, 5.495, 20.566], [5.945, 5.265, 22.981], [6.746, 5.121, 20.147], [10.436, 1.673, 19.452], [9.618, 3.542, 21.053], [7.663, 7.414, 19.785], [0.266, 8.778, 19.382], [0.696, 8.764, 22.982], [-0.034, 5.375, 15.416], [0.693, 5.267, 22.987], [8.918, 8.756, 20.572], [1.906, 3.547, 20.832], [2.168, 1.767, 24.366], [5.679, 3.606, 19.357], [8.71, 3.515, 24.742], [8.67, 1.771, 22.778], [6.574, 0.082, 17.675], [10.059, -0.041, 21.147], [3.423, 1.773, 22.782], [7.158, 2.192, 19.768], [10.081, 3.516, 23.271], [3.238, 1.909, 20.663], [8.991, -0.213, 18.688], [1.958, 6.735, 17.624], [8.78, 1.581, 20.683], [5.946, 8.765, 22.978], [5.258, 8.872, 19.507], [4.222, 6.52, 12.96], [3.422, 8.764, 22.785], [3.459, 3.515, 24.74], [8.668, 5.265, 22.786], [2.167, 5.265, 24.37], [3.368, 8.615, 20.578], [4.348, 5.205, 19.206], [5.953, 0.235, 19.654], [2.167, 8.764, 24.369], [0.485, 3.654, 19.305], [8.71, 0.018, 24.732], [8.708, 7.016, 24.744], [7.416, 8.764, 24.366], [9.781, 7.036, 21.204], [10.084, 0.016, 23.265], [6.268, 3.514, 24.792], [3.418, 5.265, 22.784], [7.418, 1.767, 24.362], [3.458, 7.015, 24.739], [4.834, 0.016, 23.268], [6.271, 0.018, 24.792], [1.018, 3.514, 24.798], [2.99, 5.398, 20.697], [7.416, 5.264, 24.369], [6.021, 3.319, 13.015], [5.71, 6.889, 19.308], [1.021, 0.017, 24.792], [1.018, 7.018, 24.802], [6.268, 7.016, 24.794], [2.126, 7.146, 21.001], [7.514, -0.164, 20.836], [2.154, -0.004, 20.222], [4.83, 3.515, 23.266], [8.67, 8.762, 22.784], [3.217, 7.739, 18.653], [1.629, 5.34, 18.972], [0.696, 1.768, 22.978], [4.831, 7.014, 23.268], [4.497, 0.135, 21.166], [1.691, 4.298, 14.909], [5.738, 6.617, 17.328], [9.55, 4.964, 18.954], [3.279, 10.417, 13.469], [4.635, 6.968, 21.121], [0.639, -0.087, 19.32], [9.29, 7.692, 11.974], [3.89, 0.634, 16.946], [8.302, -0.17, 17.088], [2.518, 5.516, 16.186], [4.522, 3.468, 21.158], [7.98, 5.661, 16.626], [0.153, 2.633, 14.536], [2.269, 2.508, 15.856], [4.664, 1.791, 19.233], [9.437, 2.31, 15.64], [2.316, 2.445, 18.57], [1.762, 5.246, 13.122], [9.935, 0.323, 16.009], [5.893, 5.036, 15.095], [0.477, 9.453, 15.572], [0.818, 8.168, 16.641], [8.254, 8.856, 16.489], [8.327, 6.717, 14.11], [2.472, 1.468, 17.165], [1.87, 10.128, 14.95], [5.748, 0.862, 15.95], [8.42, 3.754, 14.835], [8.81, 5.375, 15.169]]}, "run_times": ["melt and quench of 2 cells with the learned potential PET-MAD, 64 runs (170 atoms): 3,135 to 6,532 s each on 4 vCPUs (AMD EPYC).", "r²SCAN relaxation, 127 runs (170 atoms): 95 to 1,466 s each on 16 vCPUs (AMD EPYC, Intel Xeon).", "HSE06 single point, 4 runs (170 atoms): 606 to 835 s each on 16 vCPUs (AMD EPYC)."]}